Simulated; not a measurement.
{"molecule": "AsCl2(OtBu)", "what": "The cross section and rate for the ionisation of (tert-butoxy)dichloroarsine by electrons, with its polarisability, in the gas", "formula": "C4H9AsCl2O", "ligands": {"OtBu": "tert-butoxo"}, "about": "Each species is calculated as one molecule in vacuum, in its lowest form found. Molecules are chosen to fill series, and some have never been made.", "series": ["The ions of MCl2(OtBu), in the gas", "The ions of As(OtBu)X2, in the gas", "The ions of AsCl2X, in the gas"], "method": {"structure": "The lowest form found of the neutral, a singlet, from starts that the learned potential OrbMol-v2 proposed. It was relaxed in ωB97X-D3(BJ), in PySCF.", "cross_section": "The binary-encounter-Bethe (BEB) model of Kim and Rudd (Phys. Rev. A 50, 3954), a formula with no fitted constant, on the binding and kinetic energies of Hartree–Fock orbitals from PySCF 2.15.1. Those are in def2-TZVP. The level with the largest share (92%) of the orbital that ωB97X-D3(BJ)'s ion lacks is moved to ωB97M-V's vertical ionisation energy, as is any that lies above that, and the others keep Hartree–Fock's energies, which are often too deep. The rates depend strongly on those levels, so they're rougher than the peak. It's the total over all the ions that a collision gives, but leaves out excitation followed by autoionisation. Orbitals of like energies are listed together. Atoms beyond Ne have that basis uncontracted, and SBKJC core potentials, after Huo and Kim (Chem. Phys. Lett. 319, 576). Ionisation from those cores is left out.", "on_G₀W₀'s_levels": "The same sum, on ωB97X-D3(BJ)'s orbitals in that basis, with their binding energies from PySCF's G₀W₀ (density-fitted, by analytic continuation), and with no level moved. Each estimates a band of the photoelectron spectrum, without spin–orbit coupling, though beyond about 20 eV a real band often breaks up into satellites. Levels that DFT puts deeper than 40 eV only keep DFT's energies, and are marked so. A level's make-up is Löwdin's, in the free atoms' orbitals.", "dipole_and_polarisability": "ωB97M-V without its VV10 term, in PySCF, with all electrons in x2c-TZVPPall and diffuse functions. The polarisability is the electronic part alone, from the dipole in small static fields."}, "checks_against_measurements": ["On 13 measured peak cross sections of main-group molecules (etchants, CO2 and halides of Si, Ga, Ge and Sn), BEB on Hartree–Fock's levels is off by a mean of 1.54 Å² (20.6%), and it misses the limits that were set beforehand (20% in values, 50% in their differences, and 85% of those with the right sign). Its mean signed error is -9.8%, and its largest is 3.71 Å². Its differences between related molecules are 38% off, and 10 of the 11 that are clearly not zero have the right sign. On those 13, BEB on G₀W₀'s levels is off by 22.7%, and misses the limits too. On 7 more (alcohols, oxides of nitrogen and C2H2), which are too few to judge, the two are off by 12.5% and 20.6%, or 16.1% and 19.5% with a rough value for SiMe4.", "The rates, and the cross sections away from the peak, aren't checked.", "On 240 measured photoelectron bands up to 20 eV, of 50 small closed-shell molecules with no metal (matched in order), G₀W₀ is off by a mean of 0.24 eV (1.6%) and at most 1.0 eV, which passes the limit of 3% that was set beforehand. On 58 measured first bands of closed shells, many with heavy atoms, G₀W₀ is off by a mean of 0.15 eV (1.3%) and at most 0.5 eV, which passes the limit of 3% that was set beforehand. Radicals' aren't checked.", "On 16 measured polarisabilities (of hydrides, halides, three metallocenes and OsO4), ωB97M-V is off by a mean of 0.31 Å³ (3.6%), which passes the limit of 6% that was set beforehand, as do its trends. It had no case like this one, so this counts as unchecked."], "vertical_ionisation_energy_eV": {"ωB97M-V": 10.25, "PBE0-D3(BJ)": 9.95, "r²SCAN-D4": 9.69, "B2GP-PLYP-D3(BJ)": 10.17, "CCSD(T)": 10.25}, "Hartree–Fock_orbitals_[binding_eV,kinetic_eV,electrons]": [[10.8, 25.4, 2, "moved to the ionisation energy"], [12.1, 34.3, 2], [12.2, 30.3, 2], [12.3, 38.9, 2], [12.9, 30.5, 2], [13.3, 27.4, 2], [13.7, 24.4, 2], [13.9, 33.4, 2], [14.2, 35.1, 2], [14.3, 29.4, 2], [14.8, 25.7, 2], [15.1, 31.2, 2], [15.7, 29.6, 4], [17.2, 30.7, 2], [17.5, 33.1, 4], [19.9, 32.7, 2], [22.8, 32.5, 2], [25.8, 35.0, 4], [29.3, 16.9, 2], [29.4, 35.6, 2], [30.4, 15.3, 2], [37.4, 66.3, 2], [306.0, 435.9, 8], [560.1, 794.4, 2]], "BEB_cross_section_Å²": {"12 eV": 0.253, "15 eV": 1.86, "20 eV": 6.44, "30 eV": 13.3, "50 eV": 19.2, "70 eV": 20.6, "100 eV": 20.1, "200 eV": 16.0, "500 eV": 9.34, "1000 eV": 5.65}, "its_peak": {"eV": 76, "Å²": 20.6}, "BEB_rate_coefficient_for_Maxwellian_electrons_m³_per_s": {"kT = 2 eV": {"value": 2.8e-16, "with_the_methods'_highest_and_lowest_ionisation_energies": [2.8e-16, 3.3e-16]}, "kT = 3 eV": {"value": 2.9e-15, "with_the_methods'_highest_and_lowest_ionisation_energies": [2.9e-15, 3.1e-15]}, "kT = 5 eV": {"value": 2.2e-14, "with_the_methods'_highest_and_lowest_ionisation_energies": [2.2e-14, 2.3e-14]}, "kT = 10 eV": {"value": 1.3e-13, "with_the_methods'_highest_and_lowest_ionisation_energies": [1.3e-13, 1.3e-13]}}, "on_G₀W₀'s_levels": {"G₀W₀_levels_[binding_eV,kinetic_eV,electrons,make-up]": [[10.4, 28.2, 2, "50% Cl 3p, 21% As 4p"], [10.9, 43.8, 2, "38% Cl 3p, 33% O 2p"], [11.2, 40.1, 2, "45% Cl 3p, 24% O 2p"], [11.3, 29.8, 2, "81% Cl 3p"], [11.8, 29.5, 2, "75% Cl 3p"], [12.3, 27.9, 2, "67% Cl 3p"], [12.8, 27.5, 2, "44% Cl 3p, 29% C 2p"], [12.8, 33.9, 2, "46% C 2p, 23% H 1s"], [13.1, 35.4, 2, "38% C 2p, 28% H 1s"], [13.5, 28.6, 2, "52% C 2p, 37% H 1s"], [14.0, 28.5, 4, "38% C 2p, 24% H 1s"], [14.5, 28.3, 4, "38% C 2p, 20% H 1s"], [15.8, 31.2, 4, "54% C 2p"], [16.4, 32.1, 2, "44% C 2p"], [18.0, 34.5, 2, "21% C 2p"], [20.4, 31.4, 2, "26% O 2p, 26% As 4s"], [22.7, 35.7, 4, "46% C 2s, 31% H 1s"], [24.9, 21.6, 2, "67% Cl 3s"], [25.2, 32.2, 2, "35% C 2s, 32% Cl 3s"], [25.9, 15.7, 2, "64% Cl 3s"], [31.4, 65.2, 2, "63% O 2s"], [280.0, 435.5, 8, "99% C 1s", "DFT's"], [523.7, 793.8, 2, "100% O 1s", "DFT's"]], "BEB_cross_section_Å²": {"12 eV": 0.454, "15 eV": 2.92, "20 eV": 8.35, "30 eV": 16.1, "50 eV": 22.3, "70 eV": 23.5, "100 eV": 22.8, "200 eV": 17.8, "500 eV": 10.4, "1000 eV": 6.24}, "its_peak": {"eV": 72, "Å²": 23.5}, "BEB_rate_coefficient_for_Maxwellian_electrons_m³_per_s": {"kT = 2 eV": 4.1e-16, "kT = 3 eV": 4e-15, "kT = 5 eV": 2.9e-14, "kT = 10 eV": 1.6e-13}, "agreement": "Its first level, at 10.41 eV, is 2% above ωB97M-V's vertical ionisation energy. Its peak is 14% above that on Hartree–Fock's levels, and its rate at kT = 3 eV is 39% above theirs."}, "in_ωB97M-V": {"dipole_moment_D": 2.1, "mean_polarisability_Å³": 16.8}, "atoms_in_ωB97X-D3(BJ)_Å": "As 0.000 0.000 0.000; Cl 1.409 -0.743 -1.503; Cl 1.451 0.283 1.613; C 0.361 2.501 -2.653; C 0.439 2.699 -1.140; C 1.884 2.735 -0.651; C -0.305 3.964 -0.718; O -0.320 1.618 -0.513; H 0.824 3.357 -3.168; H 0.886 1.586 -2.960; H -0.689 2.430 -2.973; H 2.420 1.809 -0.899; H 1.930 2.889 0.436; H 2.404 3.572 -1.143; H 0.166 4.851 -1.170; H -1.355 3.919 -1.044; H -0.282 4.075 0.377", "run_times": ["ωB97X-D3(BJ) relaxations of a neutral species, with its vibrations, and its single points in four functionals and with spin–orbit coupling, and its ions at that structure, its Hartree–Fock orbitals and its dipole in small fields, in PySCF (17 atoms): 930 s on 8 vCPUs (AMD EPYC).", "ωB97X-D3(BJ) single points of a neutral and its cation, with the neutral's Hartree–Fock orbitals and G0W0 levels, in PySCF (17 atoms): 219 s on 8 vCPUs (AMD EPYC)."]}